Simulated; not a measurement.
{"formula": "ZnGaAlF6", "space_group": "P312", "property": "second-order optical susceptibility", "method": {"name": "r²SCAN perturbation theory to third order, for the electrons at low frequency with the ions held", "program": "The DFT code, with our own scripts for the figures over directions", "known_error": "In our tests on 17 crystals with gaps over 1.5 eV in r²SCAN, a main entry was typically 15% from the one measured with infrared light and at worst 3 times it, in NaNO₂, and small entries were far rougher."}, "notes": ["The response has local fields but no excitons, and keeps r²SCAN's own gap, which is about 5.1 eV on its k-mesh, though a mesh can miss the band edges.", "d is half of χ⁽²⁾, in Voigt's notation with x along a and z along c. Symmetry, and Kleinman's at low frequency, gives the entries that aren't listed, and all change sign in the inverted crystal.", "A powder's d is Kurtz and Perry's root mean square over orientations, which ignores phase matching. The largest d is a size, without its sign.", "Miller's ratio is the powder's d over the cube of the mean linear susceptibility.", "A direction in square brackets is a lattice vector's.", "The remaining notes are on the crystal's structure and ground state.", "The gap of a halide in r²SCAN is typically 25 to 35% too narrow, by our tests."], "values": {"powder_d_pm_per_V": 0.16, "largest_d_with_pump_and_harmonic_polarised_alike_pm_per_V": 0.23, "light_polarised_for_that_d": "along [1 −1 0]", "d_pm_per_V": {"d22": 0.23}, "refractive_indices_for_light_polarised": {"across c": 1.539, "along c": 1.547}, "miller_ratio_pm_per_V": 0.061}, "structure": {"cell": {"a": 5.162, "c": 5.583}, "sites": [["Zn", "1a", 0, 0, 0], ["Ga", "1d", "1/3", "2/3", 0.5], ["Al", "1e", "2/3", "1/3", 0], ["F", "6l", 0.3644, 0.0572, 0.8156]], "relaxed_in": "r²SCAN", "starting_structure": "a calculated one from the Alexandria database"}, "ground_state": {"method": "r²SCAN", "program": "dft", "energy_above_hull_meV_per_atom": 118, "magnetic_order": "none"}, "run_times": {"this_property": ["r²SCAN DFPT Raman tensors and χ⁽²⁾ with their ground state (9 atoms, 3×3×3 k-mesh, 4×4×4 k-mesh for the density and further k-points of its own for the field's response): 33 s on 16 vCPUs (Intel Xeon)."]}}